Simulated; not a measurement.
{"formula": "SrRu2Ge3", "space_group": "Cmcm", "property": "relaxed structure and formation energy", "method": {"name": "r²SCAN", "program": "dft", "known_error": "On alloys and other crystals with few anions or none in our tests, it missed measured formation enthalpies by 0.05 eV per atom and volumes by 1.5% on average. Its competing phases and elements may have used any of our builds. Put on one zero, their energies agreed within 0.13 meV per atom in nine of ten, but about one magnetic run in fifty ended in another state."}, "notes": ["A learned potential took the relaxation's first steps, and DFT finished it. No distortion of lower symmetry was looked for, except any that an order of spins or orbitals brings, so the crystal may be unstable against one.", "The hull is built from a list of measured and predicted phases of these elements, in the same method. Most of those were relaxed by a learned potential and then loosely by DFT, which in a few left the potential's cell as it was.", "In our tests the cohesive energies of 22 transition metals missed by 0.4 eV per atom on average, and a compound carries its elements' errors in proportion.", "The states at the Fermi level are averaged over about 0.1 eV.", "A label such as Ge1 counts that element's sites, in the structure's order.", "The formation energy is relative to fcc Sr (ferromagnetic in r²SCAN, unlike the real metal; the moments lower that metal by about 8 meV per Sr atom), hcp Ru and diamond Ge.", "Our list of phases has no other structure of this formula, so none was compared."], "structure": {"cell": {"a": 10.184, "b": 7.596, "c": 5.727}, "sites": [["Sr", "4c", 0, 0.1578, 0.25], ["Ru", "8e", 0.3064, 0, 0], ["Ge", "4c", 0, 0.5698, 0.25], ["Ge", "8g", 0.1887, 0.7901, 0.25]], "relaxed_in": "r²SCAN", "before_relaxation": {"source": "a calculated one from the Alexandria database", "space_group": "Cmcm", "cell": {"a": 10.24, "b": 7.691, "c": 5.769}, "sites": [["Sr", "4c", 0, 0.1578, 0.25], ["Ru", "8e", 0.305, 0, 0], ["Ge", "4c", 0, 0.5655, 0.25], ["Ge", "8g", 0.1877, 0.7895, 0.25]]}}, "values": {"formation_energy_eV_per_atom": -0.383, "energy_above_hull_meV_per_atom": 108, "cohesive_energy_eV_per_atom": 4.72, "band_gap_eV": 0.0, "states_at_fermi_level_per_eV_per_atom": 0.42, "unenhanced_sommerfeld_coefficient_mJ_per_K2_per_mol_of_atoms": 0.99, "density_g_per_cm3": 7.61, "volume_Å3_per_atom": 18.46, "magnetic_order": "none", "dimensions_of_bonding": 3, "is_polar": false, "nearest_neighbours_Å": {"Ru–Ge": 2.46, "Sr–Ge": 3.13}, "neighbours": {"Sr": "11 Ge at 3.13 to 3.53 Å, 8 Ru (4 at 3.56 and 4 at 3.64 Å) and 2 Sr at 3.73 Å", "Ru": "6 Ge (2 at 2.46, 2 at 2.49 and 2 at 2.63 Å), 2 Ru at 2.86 Å and 4 Sr (2 at 3.56 and 2 at 3.64 Å)", "Ge1": "4 Ru at 2.49 Å, 2 Ge at 2.55 Å and 3 Sr (1 at 3.13 and 2 at 3.53 Å) [2 more Ge at 3.05 Å]", "Ge2": "4 Ru (2 at 2.46 and 2 at 2.63 Å), 1 Ge at 2.55 Å and 4 Sr (1 at 3.33, 1 at 3.39 and 2 at 3.47 Å) [2 more Ge at 3.18 Å]"}, "lowest_mixture_of_other_formulas": [{"formula": "SrRu2Ge2", "space_group": "Fddd", "share_of_atoms": 0.556, "formation_energy_eV_per_atom": -0.55, "structure_is_by_analogy": true}, {"formula": "Ru2Ge3", "space_group": "Pbcn", "share_of_atoms": 0.278, "formation_energy_eV_per_atom": -0.326, "structure_is_from": "the Materials Project"}, {"formula": "SrGe2", "space_group": "P-3m1", "share_of_atoms": 0.167, "formation_energy_eV_per_atom": -0.572, "structure_is_from": "the Materials Project"}], "energy_above_that_mixture_meV_per_atom": 108}, "notes_on_the_results": {"notes": ["No lower state came from starting with parallel or opposed spins."]}, "run_times": {"relaxation_and_ground_state": ["The learned potential PET-MAD, first guess at the structure, which DFT may not use (12 atoms): 13 s on 4 vCPUs (AMD EPYC).", "r²SCAN single point, 8 runs (12 atoms): from 15 s (36 k-points, spin-polarised) to 60 s (144 k-points, spin-polarised, light settings) on 4 vCPUs (Intel Xeon), summing to 4.4 min.", "r²SCAN single point, 4 runs: from 7 s (24 atoms, 72 k-points, spin-polarised, light settings) to 16 s (24 atoms, 75 k-points, spin-polarised, light settings) on 16 vCPUs (AMD EPYC), summing to 44 s.", "r²SCAN relaxation (12 atoms, 180 k-points, 5 steps): 10 s on 16 vCPUs (AMD EPYC).", "r²SCAN single point with band energies (12 atoms, 192 k-points, bands at 197 k-points): 14 s on 16 vCPUs (AMD EPYC).", "Together these used 37 vCPU-minutes."]}}